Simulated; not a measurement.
{"formula": "Ag2SnSiTe4", "space_group": "Fmm2", "property": "surface energy and band edges", "of": {"face": "(1 1 1)", "terminations": ["half a plane of Te, with Sn at 0.46 Å beneath it as cut", "half a plane of Te, with Ag at 0.79 Å, Te at 1.54 Å and Si at 2.12 Å beneath it as cut"]}, "method": {"name": "r²SCAN+rVV10 on a slab", "program": "dft"}, "notes": ["The cut leaves half of one plane on each side, and a face that ends in a whole plane can have very different values.", "The cut breaks 4.5 Ag–Te (2.80 to 2.81 Å), 3.4 Sn–Te (2.99 to 3.02 Å) and 1.1 Si–Te (2.56 Å) bonds per nm², for the two new faces together.", "The slab's two sides differ, so its energy and stress are their means, and any pair of numbers is in the order of the terminations.", "The slab is bare and stoichiometric. A learned potential (PET-OMat) chose its cut and starting positions, from which r²SCAN+rVV10 relaxed it, with its middle held.", "The values leave out spin–orbit coupling.", "The remaining notes are on the crystal's structure and ground state.", "r²SCAN+rVV10 puts Cu's and Ag's filled d levels too high, so such a compound's gap is typically 0.6 to 1.1 eV too narrow, and can close."], "caution": "Some of these results are doubtful; see the notes after them.", "structure": {"cell": {"a": 8.393, "b": 10.128, "c": 11.712}, "sites": [["Ag", "8b", 0.25, 0.25, 0], ["Sn", "4a", 0, 0, 0.2207], ["Si", "4a", 0, 0, 0.7647], ["Te", "8c", 0, 0.2112, 0.6557], ["Te", "8d", 0.2421, 0, 0.8972]], "relaxed_in": "r²SCAN+rVV10", "starting_structure": "a calculated one from the Alexandria database", "slab": {"atoms": 48, "thickness_A": 17.0, "surface_cell": {"a": 6.58, "b": 13.43, "gamma": 84.8}}}, "values": {"mean_surface_energy_J_per_m2": null, "ionisation_energy_eV": null, "electron_affinity_eV": null}, "ground_state": {"method": "r²SCAN+rVV10", "program": "dft", "energy_above_hull_meV_per_atom": 71, "magnetic_order": "none"}, "notes_on_the_results": {"notes": ["More than 3.5 Å below the face, neighbouring atoms move 0.9 Å against each other as the slab relaxes, so it may no longer be a piece of this crystal. So its figures are unreliable, and none is given as a value."], "on_the_method": {"known_error": "None applies, since it gives no value."}}, "run_times": {"this_property": ["The learned potential PET-OMat, first guess at the structure, which DFT may not use (8 atoms): 7 s on 4 vCPUs (Intel Xeon).", "The learned potential PET-OMat, screening and relaxations of candidate slabs, 3 runs (at most 128 atoms): from 55 s (1 face) to 5.4 min (13 faces) on 16 vCPUs, summing to 8.3 min.", "r²SCAN+rVV10 single point, 15 runs: from 20 s (16 atoms, 90 k-points) to 5.1 min (64 atoms, 45 k-points, cell with vacuum) on 16 vCPUs, summing to 21 min.", "r²SCAN+rVV10 single point, 2 runs: 22 s (8 atoms, 150 k-points) and 1.8 min (24 atoms, 9 k-points, cell with vacuum) on 4 vCPUs.", "r²SCAN+rVV10 relaxation in a fixed cell, 6 runs (cell with vacuum): from 50 s (24 atoms, 16 k-points, 8 steps) to 3.4 min (96 atoms, 4 k-points, 9 steps) on 16 vCPUs, summing to 11 min.", "r²SCAN+rVV10 single point with band energies, 2 runs (cell with vacuum): 56 s (32 atoms, 25 k-points, bands at 20 k-points) and 4.8 min (96 atoms, 9 k-points, bands at 12 k-points) on 16 vCPUs (AMD EPYC).", "r²SCAN+rVV10 single point with band energies, 2 runs (8 atoms, bands at 1 k-point): 13 s (4×4×4 k-mesh) and 16 s (105 k-points) on 4 vCPUs (AMD EPYC).", "HSE06 single point with band energies (8 atoms, 4×4×4 k-mesh, bands at 3 k-points): 51 s on 16 vCPUs (AMD EPYC).", "HSE06 single point (8 atoms, 4×4×4 k-mesh): 62 s on 16 vCPUs (AMD EPYC).", "HSE06 single point, 2 runs (cell with vacuum): 70 s (24 atoms, 9 k-points) and 8.0 min (64 atoms, 4 k-points) on 16 vCPUs (AMD EPYC).", "Together these used 15 vCPU-hours.", "These runs were for 4 cuts of its faces together."]}}